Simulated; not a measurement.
{"material": "amorphous Ta₄₁Zr₃₅Ti₂₄ oxide", "family": "optical oxide films and glasses", "design": {"base": "Ta", "second": "Zr", "second_percent": 35, "third": "Ti", "third_percent": 24, "fourth": null, "fourth_percent": 0}, "nominal_atomic_percent": {"O": 68.8, "Ta": 12.79, "Ti": 7.49, "Zr": 10.92}, "method": "The learned potential PET-MAD-S 1.6 cooled 6 melts of about 99 atoms (starting temperature 3800 to 4500 K) at 84 to 99 K/ps, with its pressure corrected to DFT's, to 45% of their starting temperature, and then to 300 K in a few ps. r²SCAN+rVV10 then relaxed each glass's atoms and volume at 0 K. Springs kept the hot anions from pairing. So fast a quench leaves more disorder than a real glass has, and the composition may really crystallise or unmix. VASP then calculated the cells in r²SCAN+rVV10 at one k-point, without spin. A cell counts as relaxed if no force is over 0.15 eV/Å. A learned potential proposes how the ions follow a strain or a field, and directions in which it slides are pinned. That can leave one cell's modulus a fifth too high. The moduli are Voigt's averages, an upper bound. Neighbours are counted within 1.32 times the cation's usual distance to its three nearest anions, and their means are over the cations. The mean bond length averages each kind of bond's median. The formation energy is from the elements' crystals and molecules, whose runs had their own cutoff and k-meshes, with no correction. The electrons' responses are plain r²SCAN's. The spectrum is of independent electrons on a finer mesh, with the empty bands raised by HSE06's shift. Tauc's line is fitted where α is 30,000 to 200,000 per cm, and no gap is given where it ends well below the cells' lowest transitions. The index is at 633 nm, from ε∞ in a finite field, with that spectrum's dispersion.", "check_against_measurements": {"summary": "Against measurements on dense films and bulk glasses of oxides and oxynitrides, this method's mean error, and its root-mean-square error in a change, were: density 1% low and 5% (45 cases); Young's modulus 18% low and 21% (29 cases); index 1% high and 3% (34 cases); dielectric constant κ 3% low and 37% (76 cases); Tauc gap 13% low and 23% (31 cases, and 1 with no value). Over amorphous materials of all sorts, they were 1% high and 2% for 50 bond lengths, and 1% high and 13% for 53 coordination numbers. No formation energy or thermal conductivity was compared.", "properties": {"density": {"bar": "met", "least_change_taken_as_resolved": "12%"}, "Young's modulus": {"bar": "missed, with an error in a change of 21% (23% among films), against a bar of 11% and 64% for predicting no change", "least_change_taken_as_resolved": "26%"}, "refractive index": {"bar": "missed, with an error in a change of 4.1% among films, against a bar of 3.5% and 19% for predicting no change", "least_change_taken_as_resolved": "7%"}, "dielectric constant κ": {"bar": "missed, with an error in a change of 37% (45% among films), against a bar of 15% and 90% for predicting no change", "least_change_taken_as_resolved": "57%"}, "Tauc gap": {"bar": "missed, with an error in a change of 23%, against a bar of 9% and 39% for predicting no change", "least_change_taken_as_resolved": "26%"}, "mean bond length": {"bar": "missed, with an error in a change of 2.7% among films, against a bar of 2% and 22% for predicting no change", "least_change_taken_as_resolved": "4%"}, "mean coordination number": {"bar": "missed, with an error in a change of 13% (15% among films), against a bar of 10% and 69% for predicting no change", "least_change_taken_as_resolved": "17%"}}}, "known_limit": "In the comparison with measurements, five of nine films with much La or Zr had a calculated κ of 1.6 to 1.8 times the measured one, though two of LaLuO₃ had a third too little. So a rise in κ that comes from adding either may not be real.", "density_g_per_cm3": {"mean": 6.272, "standard_error": 0.042, "cells": 6}, "youngs_modulus_gpa": {"mean": 117.144, "standard_error": 3.852, "cells": 6}, "refractive_index": {"mean": 2.21, "standard_error": 0.016, "cells": 4}, "static_dielectric_constant": {"mean": 22.483, "standard_error": 1.552, "cells": 4}, "tauc_gap_ev": {"mean": 4.313, "standard_error": 0.097, "cells": 4}, "mean_coordination": {"mean": 5.952, "standard_error": 0.041, "cells": 6}, "mean_bond_length_angstrom": {"mean": 2.023, "standard_error": 0.003, "cells": 6}, "formation_energy_ev_per_atom": {"mean": -3.302, "standard_error": 0.007, "cells": 6}, "reuss_lower_bound_on_youngs_modulus_gpa": 96.186, "neighbours": {"O": {"Ta": {"number": 1.071, "median_distance_angstrom": 1.976}, "Ti": {"number": 0.593, "median_distance_angstrom": 1.925}, "Zr": {"number": 1.037, "median_distance_angstrom": 2.129}}, "Ta": {"O": {"number": 5.776, "median_distance_angstrom": 1.976}}, "Ti": {"O": {"number": 5.4, "median_distance_angstrom": 1.925}}, "Zr": {"O": {"number": 6.538, "median_distance_angstrom": 2.129}}}, "spectrum": {"note": "Near and below the gap it includes the defect states that so fast a quench leaves.", "photon_energy_ev": [3.3, 3.8, 4.3, 4.8, 5.3, 5.8, 6.3, 6.8, 7.3], "epsilon_2": [0.0, 0.0, 0.027, 0.53, 1.89, 3.54, 4.743, 5.653, 5.867]}, "notes_on_the_results": {"remarks": ["HSE06's highest filled and lowest empty levels at Γ, which may be a defect's, lie 4.11, 4.46, 4.42, 4.14 eV apart in the cells. It puts the six levels on each side of the gap 1.17 eV further apart, on average, than r²SCAN does.", "Tauc's line is fitted to the cells' mean r²SCAN spectrum of independent electrons, raised by that much, where α is 30,000 to 200,000 cm⁻¹. α first reaches 10,000 cm⁻¹ at 4.50 eV and 100,000 cm⁻¹ at 5.05 eV.", "The cells' own indices are 2.226, 2.183, 2.184, 2.248, and those cells' mean density is 6.282 g/cm³."]}, "run_times": ["melt and quench on the learned potential PET-MAD-S 1.6 (with VASP's single points, to correct its pressure), 6 runs (96 to 103 atoms): 5,354 to 9,080 s each on 4 vCPUs (AMD EPYC).", "r²SCAN+rVV10 relaxation in VASP, 6 runs (96 to 103 atoms): 477 to 927 s each on 16 vCPUs (AMD EPYC, Intel Xeon).", "r²SCAN response to a field in VASP, 4 runs (96 to 103 atoms): 998 to 2,627 s each on 16 vCPUs (AMD EPYC, Intel Xeon).", "r²SCAN+rVV10 force constants in VASP, 4 runs (96 to 103 atoms): 620 to 1,228 s each on 16 vCPUs (AMD EPYC).", "r²SCAN+rVV10 elastic constants in VASP, 6 runs (96 to 103 atoms): 861 to 1,624 s each on 16 vCPUs (AMD EPYC, Intel Xeon).", "HSE06 levels in VASP, 4 runs (96 to 103 atoms): 220 to 349 s each on 16 vCPUs (AMD EPYC).", "r²SCAN optical spectrum in VASP, 4 runs (96 to 103 atoms): 847 to 1,510 s each on 16 vCPUs (AMD EPYC)."]}